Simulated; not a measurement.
{"formula": "BaAs2Se4", "space_group": "Cc", "property": "effective masses", "method": {"name": "r²SCAN+rVV10 without spin–orbit coupling or phonons, as the bare bands' conductivity masses, averaged over each edge's carriers at 300 K", "program": "The DFT code and BoltzTraP2 26.3.1", "known_error": "In our tests against HSE06 with spin–orbit coupling, r²SCAN's mean masses were 8% off for the electrons of 12 semiconductors and 13% off for the holes of nine, which were mostly too light."}, "notes": ["A carrier's mass is the harmonic mean over directions.", "The distance to the next band is the least at one k-point, among the states within 0.1 eV of the edge.", "Coordinates of k are in the reciprocal axes of the conventional cell.", "The remaining notes are on the crystal's structure and ground state.", "The gap in r²SCAN+rVV10 is typically 20 to 30% too narrow, by our tests."], "caution": "The crystal's structure or ground state is in some doubt; see the notes after the results.", "structure": {"cell": {"a": 9.748, "b": 9.228, "c": 9.772, "beta": 114.35}, "sites": [["Ba", "4a", 0, 0.1922, 0], ["As", "4a", 0.065, 0.4762, 0.776], ["As", "4a", 0.3948, 0.2715, 0.9657], ["Se", "4a", 0.078, 0.1268, 0.6877], ["Se", "4a", 0.0745, 0.2751, 0.3534], ["Se", "4a", 0.258, 0.4645, 0.1979], ["Se", "4a", 0.3431, 0.0264, 0.035]], "relaxed_in": "r²SCAN+rVV10", "starting_structure": "a calculated one from the Alexandria database"}, "values": {"electron_mass_mₑ": 1.5, "electron_masses_by_direction_mₑ": {"at 7° from the normal to the ab plane": 0.78, "at 7° from a": 1.9, "along b": 4.4}, "electron_density_of_states_mass_mₑ": 3.2, "effective_density_of_conduction_states_at_300_K_per_cm3": 1.4e+20, "conduction_bottom_at": "near k = (0, 0.89, 0)", "distance_to_the_next_conduction_band_eV": 0.1, "hole_mass_mₑ": 1.1, "hole_masses_by_direction_mₑ": {"at 7° from a": 0.89, "along b": 1.0, "at 7° from the normal to the ab plane": 1.7}, "hole_density_of_states_mass_mₑ": 1.2, "effective_density_of_valence_states_at_300_K_per_cm3": 3.3e+19, "valence_top_at": "Γ", "distance_to_the_next_valence_band_eV": 0.23}, "ground_state": {"method": "r²SCAN+rVV10", "program": "dft", "energy_above_hull_meV_per_atom": 76, "magnetic_order": "none"}, "notes_on_the_results": {"notes": ["The remaining notes are on the crystal's structure and ground state.", "The crystal's relaxation moved far from the starting structure."]}, "run_times": {"this_property": ["r²SCAN+rVV10 single point with band energies, 6 runs (14 atoms, 30 k-points): from 15 s (bands at 44 k-points) to 74 s (bands at 320 k-points) on 16 vCPUs (AMD EPYC), summing to 5.0 min.", "r²SCAN+rVV10 single point with band energies (14 atoms, 30 k-points, bands at 1 k-point): 15 s on 4 vCPUs (AMD EPYC).", "BoltzTraP2, band interpolation and Boltzmann transport (14 atoms, 4 bands, 637 irreducible k-points): 15 s on 4 vCPUs (Intel Xeon).", "Together these used 82 vCPU-minutes."]}}